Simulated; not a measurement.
{"formula": "Y3CmZr4O14", "space_group": "R-3m", "property": "relaxed structure and formation energy", "method": {"name": "r²SCAN", "program": "dft", "known_error": "On compounds of Pa to Cm in our tests, with or without rVV10, it missed over 50 measured formation enthalpies by 0.07 to 0.08 eV per atom and 147 volumes by 2.2% on average."}, "notes": ["DFT took every step of the relaxation. No distortion of lower symmetry was looked for, except any that an order of spins or orbitals brings, so the crystal may be unstable against one.", "The values with spin–orbit coupling rest on a further run, with no atom moved and the spins started along c. All the others leave it out. With Pa to Cm we haven't tested the coupling's effect on the formation energy against measurement, and it can differ much between functionals and between programs.", "The hull is built from a list of measured and predicted phases of these elements, in the same method. Most of those were relaxed by a learned potential and then loosely by DFT, which in a few left the potential's cell as it was.", "In our tests the cohesive energies of 22 transition metals missed by 0.4 eV per atom on average, and a compound carries its elements' errors in proportion.", "In our tests the cohesive energies of Th to Cm missed by up to 1 eV per atom.", "The density takes Cm's mass number as 247.", "A label such as Zr1 counts that element's sites, in the structure's order.", "Our list of phases has no other structure of this formula, so none was compared.", "Nearly all the compounds of Cm from which the hull is built are copies of like elements' compounds, so a missing competing phase is likelier than usual.", "Curium has no stable isotope, so this crystal is radioactive.", "The gap in r²SCAN is typically 20 to 30% too narrow, by our tests.", "With spin–orbit coupling a gap in r²SCAN is usually too narrow, so it needn't be nearer the real one than the gap without.", "r²SCAN can choose the wrong magnetic order, or give one to a crystal that really has none."], "caution": "Some of these results are doubtful; see the notes after them.", "structure": {"cell": {"a": 7.455, "c": 18.244}, "sites": [["Y", "9d", 0.5, 0, 0.5], ["Cm", "3a", 0, 0, 0], ["Zr", "3b", 0, 0, 0.5], ["Zr", "9e", 0.5, 0, 0], ["O", "6c", 0, 0, 0.1288], ["O", "18h", 0.1424, 0.8576, 0.4462], ["O", "18h", 0.1417, 0.8583, 0.6972]], "relaxed_in": "r²SCAN", "before_relaxation": {"source": "a guess, made by putting other elements into another crystal's structure, with its cell estimated from like compounds, by learned potentials and a fit to DFT's volumes", "space_group": "R-3m", "cell": {"a": 7.453, "c": 18.278}, "sites": [["Y", "9d", 0.5, 0, 0.5], ["Cm", "3a", 0, 0, 0], ["Zr", "3b", 0, 0, 0.5], ["Zr", "9e", 0.5, 0, 0], ["O", "6c", 0, 0, 0.1294], ["O", "18h", 0.1421, 0.8579, 0.446], ["O", "18h", 0.1416, 0.8584, 0.6972]]}}, "values": {"formation_energy_eV_per_atom": -3.749, "energy_above_hull_meV_per_atom": 42, "cohesive_energy_eV_per_atom": 7.32, "band_gap_eV": 2.63, "gap_is_direct": false, "least_direct_gap_eV": 2.8, "density_g_per_cm3": 6.26, "volume_Å3_per_atom": 13.3, "magnetic_order": "ferromagnetic", "kind_of_order_is_decided_in_this_method": false, "net_moment_μB_per_formula_unit": 7.0, "formation_energy_with_spin_orbit_eV_per_atom": -3.745, "band_gap_with_spin_orbit_eV": 2.22, "dimensions_of_bonding": 3, "is_polar": false, "nearest_neighbours_Å": {"Zr–O": 2.08, "Y–O": 2.26, "Cm–O": 2.35}, "neighbours": {"Y": "8 O (2 at 2.26, 2 at 2.50 and 4 at 2.52 Å) [distorted YO₈ cube]", "Cm": "8 O (2 at 2.35 and 6 at 2.54 Å) [distorted CmO₈ cube]", "Zr1 and Zr2": "6 O at 2.08 to 2.09 Å [ZrO₆ octahedron, angles 80 to 100°]", "O1": "3 Y at 2.26 Å and 1 Cm at 2.35 Å", "O2": "2 Zr at 2.08 Å (127° apart) and 2 Y at 2.52 Å", "O3": "2 Zr at 2.09 Å (127° apart), 1 Y at 2.50 Å and 1 Cm at 2.54 Å"}, "shortest_distances_of_other_pairs_Å": {"Y–Cm": 3.73, "Y–Zr": 3.73, "Zr–Zr": 3.73, "Y–Y": 3.73, "Cm–Zr": 3.73}, "lowest_mixture_of_other_formulas": [{"formula": "Y4Zr3O12", "space_group": "P-1", "share_of_atoms": 0.518, "formation_energy_eV_per_atom": -3.844, "structure_is_from": "the Materials Project"}, {"formula": "Cm2Zr2O7", "space_group": "Fd-3m", "share_of_atoms": 0.25, "formation_energy_eV_per_atom": -3.662, "structure_is_by_analogy": true}, {"formula": "Y2Zr4O11", "space_group": "Cm", "share_of_atoms": 0.232, "formation_energy_eV_per_atom": -3.811, "structure_is_from": "our own calculations"}], "energy_above_that_mixture_meV_per_atom": 42}, "notes_on_the_results": {"notes": ["Another state ties with parallel spins, which are shown by convention.", "Through its 8 O, Y shares edges with 4 Y, 2 Cm and 6 Zr. Through its 8 O, Cm shares edges with 6 Y and 6 Zr. Through its 6 O, Zr1 shares edges with 6 Y, and corners with 6 Zr (Zr–O–Zr 127°). Through its 6 O, Zr2 shares edges with 4 Y and 2 Cm, and corners with 6 Zr (Zr–O–Zr 127°).", "The formation energy is relative to hcp Y (ferromagnetic in r²SCAN, unlike the real metal; the moments lower that metal by about 40 meV per Y atom), antiferromagnetic distorted double hcp Cm, ω-Zr (lower in r²SCAN than its usual form) and O₂ molecules.", "The relaxed crystal is itself among the listed phases, one built by analogy with a form of La₃NdZr₄O₁₄.", "The magnetic order is undecided, since the lowest states are too close to rank with confidence. The spins lie 7.5 Å or more apart and hardly couple, so they would be paramagnetic at all but the lowest temperatures.", "The band gap is indirect, from the zone-boundary point k = (0, 0.5, 1) to Γ. Both edges of the gap belong to the majority spin. The least direct gap within one spin lies at Γ. Here k is in the reciprocal axes of the conventional cell."]}, "run_times": {"relaxation_and_ground_state": ["r²SCAN single point, 4 runs (22 atoms, spin-polarised): from 17 s (3×3×3 k-mesh) to 27 s (4×4×4 k-mesh, light settings) on 4 vCPUs (AMD EPYC), summing to 86 s.", "r²SCAN single point, 6 runs (spin-polarised): from 10 s (44 atoms, 25 k-points, light settings) to 33 s (44 atoms, 64 k-points) on 16 vCPUs, summing to 1.9 min.", "r²SCAN relaxation (22 atoms, 3×3×3 k-mesh, spin-polarised, 4 steps): 15 s on 16 vCPUs (AMD EPYC).", "r²SCAN single point with band energies, 2 runs (22 atoms, 128 k-points, spin-polarised): 13 s (bands at 17 k-points) and 22 s (bands at 32 k-points) on 16 vCPUs (AMD EPYC).", "r²SCAN single point with band energies (22 atoms, 3×3×3 k-mesh, bands at 9 k-points, spin-polarised): 21 s on 4 vCPUs (AMD EPYC).", "r²SCAN+SOC single point with band energies, 2 runs (22 atoms, 3×3×3 k-mesh): 44 s (bands at 9 k-points) and 2.9 min (with a search for the band edges over many further k-points) on 16 vCPUs (AMD EPYC).", "Together these used 1.8 vCPU-hours."]}}